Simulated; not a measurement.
{"formula": "PdSeO4", "space_group": "C2/c", "property": "point defect", "of": {"defect": "Cl on O's site", "site": ["O", "8f", 0.0186, 0.2311, 0.0799]}, "method": {"name": "DD-RSH-CAM supercell at one k-point, with the atoms held where r²SCAN left them after a search in PBEsol, and corrected for its size", "program": "VASP 6.6.1, with our DFT code for the band gap and the permittivities, and pydefect 0.10.1 for the correction", "known_error": "Seventeen donors' levels were 0.19 eV from measured ones on average, but the six deeper than 0.1 eV were 0.4 off and the worst 1.7."}, "notes": ["Charges from +1 to −1 were calculated, in a supercell of 48 atoms whose images lie 9.9 Å apart. There, at one mean-value k-point, away from Γ, VASP relaxed twelve defect structures with PBEsol, and then, with r²SCAN, the best at each charge that the defect held. A relaxation stops, often at its first step in the second functional, once it is predicted to gain under 4 meV more in the first or 8 meV in the second, and that gain is counted. One that runs out of steps may have up to 50 meV left. The size correction (after Kumagai and Oba) uses a static permittivity of 4.9 to 6.6 by axis. Of two sites it is on the one that is lowest at a charge of +1, by 0.12 eV in PBEsol. Its other charges were started only there, and on another site its levels may differ.", "VASP then ran DD-RSH-CAM on four of the defect's structures and on the perfect cell, with the atoms held. Those are the states that were stable in r²SCAN or might become so, and the hybrid hasn't tested any other charge. The valence-band top is the perfect cell's highest level, moved by r²SCAN's step from its k-point to the true top, and the gap of 5.6 eV is DD-RSH-CAM's by our DFT code. DD-RSH-CAM's share of exact exchange falls from 100% at short range to 24% at long range, which is the inverse of the crystal's electronic permittivity, and is half way between at 0.4 Å. Where a band edge is made of d levels whose shell isn't full, DD-RSH-CAM's gap can be far too wide: by 1 to 3 eV in the monoxides from MnO to NiO (Liu et al., 2020, J. Phys.: Condens. Matter 32, 015502). In our tests it is 0.7 eV too wide in TiO₂, whose shell is empty, and in LiCoO₂, whose cobalt has no moment, it is 6.5 eV where HSE06 gives 4.2.", "Only the nearest neighbours are listed, so longer bonds may be left out.", "The remaining notes are on the crystal's structure and ground state.", "In our tests on compounds of Rh, Ir, Pd, Pt or Au with oxygen or a halogen, the gap in r²SCAN was typically 30 to 50% narrower than HSE06's, which may itself be too wide."], "caution": "Some of these results are doubtful; see the notes after them.", "structure": {"cell": {"a": 7.961, "b": 5.883, "c": 7.925, "beta": 96.81}, "sites": [["Pd", "4c", 0.25, 0.25, 0], ["Se", "4e", 0, 0.0712, 0.25], ["O", "8f", 0.0186, 0.2311, 0.0799], ["O", "8f", 0.1766, 0.0809, 0.7827]], "relaxed_in": "r²SCAN", "starting_structure": "a calculated one from the Materials Project"}, "values": {"host_band_gap_eV": 5.58, "stable_charges": [1, 0, -1], "transition_levels": [{"charges": "+1/0", "above_valence_band_eV": 1.07, "below_conduction_band_eV": 4.52}, {"charges": "0/-1", "above_valence_band_eV": 2.79, "below_conduction_band_eV": 2.79}]}, "ground_state": {"method": "r²SCAN", "program": "our DFT code", "energy_above_hull_meV_per_atom": 77, "magnetic_order": "none"}, "notes_on_the_results": {"notes": ["As the Fermi level rises through the gap, the defect's charge goes from +1 to 0, then −1. (+1/0) lies 1.07 eV above the valence-band top and 4.52 eV below the conduction-band bottom. (0/−1) lies 2.79 eV above the valence-band top and 2.79 eV below the conduction-band bottom.", "Counting from the valence-band top, the study from r²SCAN's energies, in HSE06's gap of 3.3 eV, has (+1/0) at 0.78 eV; (0/−1) at 1.60 eV. That puts (+1/0) 2.53 eV and (0/−1) 1.71 eV below HSE06's conduction-band bottom.", "At a charge of +1, it has 2 Pd at 2.33 to 2.59 Å, 1 Se at 2.56 Å and 1 O at 2.72 Å, where O had 1 Se at 1.66 Å and 1 Pd at 2.02 Å, and lies 1.0 Å off the site. At a charge of 0, with one unpaired electron and 61% of the atoms' spin on one O and one Cl, it has 1 Pd at 2.25 Å and 1 Se at 2.65 Å, where O had 1 Se at 1.66 Å and 1 Pd at 2.02 Å, and lies 0.9 Å off the site, and one O atom has moved 0.9 Å away from the defect's site. At a charge of −1, it has 1 Pd at 2.25 Å, where O had 1 Se at 1.66 Å and 1 Pd at 2.02 Å (of which 1 Se is now 2.88 Å away), and lies 1.2 Å off the site.", "At a charge of 0, DD-RSH-CAM leaves a force of 2.6 eV/Å, net of any in the perfect cell, on an atom, so that state might gain up to some tenths of an eV by relaxing.", "At a charge of −1 at least one starting structure didn't settle, or rearranged the whole cell, and is left out.", "The remaining notes are on the crystal's structure and ground state.", "Learned potentials relaxed some other structures of this formula and put them higher, and DFT didn't calculate them, so one may still be lower."]}, "run_times": {"this_property": ["Our DFT code, r²SCAN DFPT permittivity and Born charges with their ground state (12 atoms, 96 k-points, further k-points of its own for the field's response): 27 s on 16 vCPUs (AMD EPYC).", "Our DFT code, RPA@r²SCAN dielectric matrix at one q-point with its ground state (12 atoms, 3 k-points, 769 empty bands, 150 eV screening cutoff): 11 s on 16 vCPUs (AMD EPYC).", "Our DFT code, DD-RSH-CAM single point (12 atoms, 48 k-points): 47 s on 16 vCPUs (AMD EPYC).", "Our DFT code, DD-RSH-CAM's screened stand-in single point with band energies (12 atoms, 48 k-points, bands at 6 k-points): 82 s on 16 vCPUs (AMD EPYC).", "Our DFT code, r²SCAN single point (12 atoms, 48 k-points): 10 s on 4 vCPUs (Intel Xeon Platinum 8488C).", "Our DFT code, HSE06 single point with band energies (12 atoms, 48 k-points, bands at 6 k-points): 73 s on 16 vCPUs (AMD EPYC).", "Our DFT code, r²SCAN single point with band energies (12 atoms, 108 k-points, bands at 4 k-points): 9 s on 4 vCPUs (AMD EPYC).", "Our DFT code, r²SCAN DFPT Γ-point phonons, permittivity and Born charges with their ground state (12 atoms, 96 k-points, further k-points of its own for the field's response): 41 s on 16 vCPUs (Intel Xeon).", "pydefect, finite-size charge corrections, 16 runs: 2 to 4 s each on 4 vCPUs (AMD EPYC), summing to 39 s.", "Its runs, timed or not, include those on the perfect crystal, and the semilocal search for the defect's structures."]}}